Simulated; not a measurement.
{"formula": "Rb2SnBrCl5", "space_group": "I4mm", "property": "effective masses", "method": {"name": "r²SCAN+rVV10 without spin–orbit coupling or phonons, as the bare bands' conductivity masses, averaged over each edge's carriers at 300 K", "program": "The DFT code and BoltzTraP2 26.3.1", "known_error": "In our tests against HSE06 with spin–orbit coupling, r²SCAN's mean masses were 8% off for the electrons of 12 semiconductors and 13% off for the holes of nine, which were mostly too light."}, "notes": ["A carrier's mass is the harmonic mean over directions.", "The distance to the next band is the least at one k-point, among the states within 0.1 eV of the edge.", "Spin–orbit coupling on its heavy atoms can change the masses markedly.", "Spin–orbit coupling splits a degenerate valence top, and can make the holes' density-of-states mass lighter.", "The remaining notes are on the crystal's structure and ground state.", "The gap of a halide in r²SCAN+rVV10 is typically 25 to 35% too narrow, by our tests."], "structure": {"cell": {"a": 7.16, "c": 10.134}, "sites": [["Rb", "4b", 0, 0.5, 0], ["Sn", "2a", 0, 0, 0.2499], ["Br", "2a", 0, 0, 0.5057], ["Cl", "2a", 0, 0, 0.0087], ["Cl", "8c", 0.2417, 0.2417, 0.2503]], "relaxed_in": "r²SCAN+rVV10", "starting_structure": "a calculated one from the Alexandria database"}, "values": {"electron_mass_mₑ": 0.47, "electron_masses_by_direction_mₑ": {"in the ab plane": 0.49, "along c": 0.42}, "electron_density_of_states_mass_mₑ": 0.46, "effective_density_of_conduction_states_at_300_K_per_cm3": 7.7e+18, "conduction_bottom_at": "Γ", "distance_to_the_next_conduction_band_eV": 3.54, "hole_mass_mₑ": 1.7, "hole_masses_by_direction_mₑ": {"in the ab plane": 2.6, "along c": 1.0}, "hole_density_of_states_mass_mₑ": 4.3, "effective_density_of_valence_states_at_300_K_per_cm3": 2.2e+20, "valence_top_at": "Γ", "distance_to_the_next_valence_band_eV": 0.0}, "ground_state": {"method": "r²SCAN+rVV10", "program": "dft", "energy_above_hull_meV_per_atom": 4, "magnetic_order": "none"}, "notes_on_the_results": {"notes": ["Two bands meet at the valence top, to within 5 meV."]}, "run_times": {"this_property": ["r²SCAN+rVV10 single point with band energies, 2 runs (9 atoms, 75 k-points): 9 s (bands at 3 k-points) and 10 s (bands at 27 k-points) on 4 vCPUs (Intel Xeon).", "r²SCAN+rVV10 single point with band energies, 4 runs (9 atoms, 75 k-points): from 12 s (bands at 146 k-points) to 21 s (bands at 320 k-points) on 16 vCPUs, summing to 59 s.", "BoltzTraP2, band interpolation and Boltzmann transport (9 atoms, 5 bands, 403 irreducible k-points): 13 s on 4 vCPUs (Intel Xeon).", "Together these used 18 vCPU-minutes."]}}